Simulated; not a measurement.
{"formula": "La4Cu6MnS10", "space_group": "P-1", "property": "surface energy and band edges", "of": {"face": "(0 0 1)", "termination": "half a plane of S, with Cu at 0.42 Å beneath it as cut"}, "method": {"name": "r²SCAN on a slab, with HSE06 for the band edges that are marked so", "program": "dft", "known_error": "Magnets with a gap are untested, and on ten faces of other crystals ionisation energies were on average 0.8 eV too low in r²SCAN and 0.4 eV off in HSE06, and up to 1.7 and 1.1 too low."}, "notes": ["The slab was started in the crystal's magnetic order, and no other was tried at the face.", "The moments are sizes, for each element's outermost atoms, however deep those lie. Each is within a sphere whose radius is about 0.4 of its atom's shortest bond, so a change in that bond at the face changes the value by that alone.", "The cut leaves half of one plane on each side, and a face that ends in a whole plane can have very different values.", "The cut breaks 12.4 La–S (2.95 to 3.11 Å) and 4.1 Cu–S (2.41 Å) bonds per nm², besides 4.1 La–Cu (3.47 Å) and 2.1 Cu–Cu (2.59 Å) contacts, for the two new faces together.", "The slab's atoms weren't shaken in DFT, so any distortion that orders the orbitals at the face may have been missed. In our tests with a U on six faces whose ions have a choice of orbitals, shaking lowered two surface energies, by 12 and 23%.", "The slab is bare and stoichiometric. A learned potential (PET-OMat) chose its cut and starting positions, from which r²SCAN relaxed it, with its middle held. A reconstruction may have been missed.", "The remaining notes are on the crystal's structure and ground state.", "r²SCAN can choose the wrong magnetic order, or give one to a crystal that really has none."], "caution": "Some of these results are doubtful; see the notes after them.", "values": {"surface_energy_J_per_m2": 0.67, "ionisation_energy_eV": 5.16, "electron_affinity_eV": 3.39, "ionisation_energy_hse06_eV": 5.68, "electron_affinity_hse06_eV": 3.16, "gap_at_face_eV": 1.77, "tensile_surface_stress_averaged_over_directions_N_per_m": 0.0, "outer_atoms_move_out_from_slab_middle_A": {"S": -0.1}, "moment_within_spheres_of_topmost_atoms_μB": {"Mn": 4.34}, "their_moment_within_spheres_in_the_crystal_μB": {"Mn": 4.34}}, "structure": {"cell": {"a": 6.604, "b": 7.301, "c": 8.822, "alpha": 83.56, "beta": 74.3, "gamma": 89.86}, "sites": [["La", "2i", 0.2234, 0.426, 0.6722], ["La", "2i", 0.4421, 0.0899, 0.2523], ["Cu", "2i", 0.057, 0.8391, 0.5492], ["Cu", "2i", 0.1671, 0.4041, 0.0734], ["Cu", "2i", 0.2764, 0.7039, 0.1543], ["Mn", "1a", 0, 0, 0], ["S", "2i", 0.0293, 0.9142, 0.283], ["S", "2i", 0.1802, 0.4069, 0.3315], ["S", "2i", 0.1804, 0.6924, 0.9187], ["S", "2i", 0.372, 0.2056, 0.9258], ["S", "2i", 0.41, 0.7707, 0.4997]], "relaxed_in": "r²SCAN", "starting_structure": "a measured one from the Crystallography Open Database", "slab": {"atoms": 126, "thickness_A": 25.3, "surface_cell": {"a": 9.83, "b": 9.86, "gamma": 84.3}}}, "ground_state": {"method": "r²SCAN", "program": "dft", "energy_above_hull_meV_per_atom": 6, "magnetic_order": "antiferromagnetic"}, "notes_on_the_results": {"notes": ["Another cut of this face, which the learned potential puts about as low or lower, wasn't calculated to the end or failed a check.", "The remaining notes are on the crystal's structure and ground state.", "Without a U, the gap in r²SCAN of a compound with moments on an open d shell can be several times too narrow."]}, "run_times": {"this_property": ["The learned potential PET-OMat, first guess at the structure, which DFT may not use (42 atoms): 11 s on 4 vCPUs (AMD EPYC).", "The learned potential PET-OMat, screening and relaxations of candidate slabs, 4 runs: from 2.4 min (at most 96 atoms, 1 face) to 9.6 min (at most 180 atoms, 7 faces) on 16 vCPUs (AMD EPYC), summing to 22 min.", "r²SCAN relaxation in a fixed cell, 9 runs (spin-polarised, cell with vacuum): from 50 s (84 atoms, 4 k-points, 6 steps) to 5.8 min (126 atoms, 4 k-points, 7 steps) on 16 vCPUs, summing to 27 min.", "r²SCAN single point, 16 runs (spin-polarised): from 19 s (84 atoms, 1 k-point, cell with vacuum) to 7.4 min (126 atoms, 6 k-points, cell with vacuum) on 16 vCPUs, summing to 37 min.", "r²SCAN single point with band energies, 5 runs (spin-polarised): from 17 s (42 atoms, 18 k-points, bands at 1 k-point) to 18 min (126 atoms, 6 k-points, bands at 14 k-points, cell with vacuum) on 16 vCPUs, summing to 46 min.", "HSE06 single point with band energies (42 atoms, 8 k-points, bands at 3 k-points, spin-polarised): 84 s on 32 vCPUs (AMD EPYC).", "HSE06 single point, 4 runs (84 atoms, spin-polarised, cell with vacuum): from 4.2 min (1 k-point) to 13 min (4 k-points) on 16 vCPUs, summing to 33 min.", "Together these used 45 vCPU-hours.", "These runs were for 5 cuts of its faces together."]}}